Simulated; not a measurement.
{"material": "amorphous SiO₂/largely crystalline HfO₂ with an oxide layer of 75% Ti and 25% Li", "family": "dipole layers between amorphous silica and largely crystalline hafnia", "design": {"dopant": "Li", "codopant": "Ti", "share": 75}, "added_cations_1e14_per_cm2": {"Li": 1.81, "Ti": 5.44}, "method": "Learned potentials made this structure. NEP89 quenched the two films, and PET-MAD relaxed them, and then, with every mass set to 25 u, melted the middle of the stack at 5000 K, held it at 3200 K for 4.5 ps, cooled it to 1400 K in 9 ps and then to 100 K, and relaxed it. r²SCAN at 500 eV (PAW, Γ point, dipole correction) then relaxed it for up to 12 steps, towards 0.12 eV/Å. Atoms tagged 0 stayed where the potentials put them, and those tagged 2 moved as one body. The undoped stacks' and crystalline oxides' values were calculated beforehand in the DFT code, with the same PAW files. A threshold shift is the vacuum step of a blank, which is the same stack with a layer of HfO₂, less this stack's.", "check_against_measurements": "This method missed its check: for six elements, differences between mean shifts were 0.32 V off, where 0.25 was allowed and predicting no change gives 0.44. That supports a large change's direction, and not its size. The other quantities are unchecked. No measured shift was compared for Li. Measured with Ti alone, in other stacks: about +0.25 V for 1 nm of its oxide (Maeng et al., Applied Physics Letters 96, 082905, 2010).", "limits": "There is no silicon channel, gate metal or fixed charge, and the layer was put at the interface by hand. The potentials have no explicit long-range electrostatics. PET-MAD's energies favour large dipoles more than r²SCAN's do, so it probably exaggerates differences between layers. The slab's free faces can set its gap. The melt's height is fixed by an assumed volume for each oxide, which the added thickness mostly repeats.", "note": "This is one small glass. Its step scatters from glass to glass by 0.6 to 1.2 V, depending on the layer, so only the mean of many is a prediction. A state's shares are as the DFT code divides it among the atoms, and another division would give other shares.", "zero_of_the_shifts": "The blank only adds HfO₂ to HfO₂, which should shift nothing, yet its vacuum step lies 0.26 ± 0.05 V from that of the stack with no layer, for an unknown cause. So the zero of these shifts is unsure by about that much, and those from the blank were mostly more negative than the measured ones.", "threshold_shift_of_all_cells_V": {"mean": -0.454, "standard_error": 0.077, "cells": 128, "mean_from_the_stack_with_no_layer": -0.189}, "r2SCAN": {"vacuum_step_hafnia_less_silica_eV": -0.267, "slab_gap_eV": 2.754, "highest_filled_state_shares": {"O": 0.96, "Si": 0.0, "Hf": 0.04, "Ti": 0.0, "Li": 0.0}, "lowest_empty_state_shares": {"O": 0.2, "Si": 0.0, "Hf": 0.05, "Ti": 0.74, "Li": 0.0}, "threshold_shift_V": -1.023, "largest_force_left_eV_per_angstrom": 0.11, "dopants": {"Li": {"effective_coordination_number": 2.72, "oxygen_bond_angstrom": 1.981, "share_of_its_oxygens_on_Si": 0.67, "share_of_its_oxygens_on_Hf": 0.17}, "Ti": {"effective_coordination_number": 4.31, "oxygen_bond_angstrom": 1.871, "share_of_its_oxygens_on_Si": 0.48, "share_of_its_oxygens_on_Hf": 0.56}}, "Si_O_Si_bridges": 40, "oxygens_on_one_Si": 16, "O_O_bonds": 0}, "structure_from_the_learned_potentials": {"cell_angstrom": [10.5, 10.5, 29.0], "elements": "O Si O Si O O O Si Si Si Si O O O O O O O Si O O O O O O O O Si Si O O O Si Si Si Si O O O O O Si O Si Si O O Si O O O Si Si Si O O Si O O O O O O O O O O Si Si O O Si O O O Hf Hf O O O O Hf Hf O O Hf O O O Hf Hf O Hf O O O O O O Hf Hf Hf O Hf Hf O O O O O O O O O Hf Hf Hf O O O O Hf Hf O O O Hf O O Hf O Hf Hf O Hf O O O O Hf O O O O Ti Ti Ti Ti Ti O O O O O O O Li O O O Li Ti O O O", "tags": "000111001000100001110011001000101100001100001110000111111100111110111110122111221122221221111121112222111211111111122221222222111121212122122222111111111111111111111", "positions_angstrom": [[5.39, 8.342, 6.017], [2.246, 3.444, 6.101], [2.34, 6.485, 8.085], [3.619, 8.915, 11.183], [8.882, 4.867, 10.85], [5.162, 9.847, 14.735], [1.194, 2.421, 5.383], [0.856, 8.887, 6.599], [7.452, 4.315, 10.222], [4.861, 2.137, 6.715], [2.404, 6.354, 6.456], [0.125, 1.775, 7.708], [7.766, 0.015, 10.82], [1.341, 10.381, 6.162], [5.27, 7.155, 8.333], [6.27, 3.005, 6.727], [5.158, 4.375, 8.576], [2.538, 1.513, 15.91], [0.21, 10.365, 13.993], [5.38, 4.73, 19.024], [3.773, 2.955, 5.808], [7.704, 4.504, 8.611], [9.649, 0.352, 12.86], [9.534, 3.8, 15.699], [3.962, 6.274, 6.087], [1.108, 8.76, 8.197], [2.502, 8.073, 10.303], [6.443, 4.4, 7.58], [5.823, 9.786, 6.631], [7.312, 9.922, 6.042], [7.536, 8.217, 9.479], [1.628, 7.661, 5.861], [5.216, 3.699, 17.81], [4.949, 3.462, 14.824], [0.986, 2.712, 8.688], [5.941, 8.342, 9.188], [6.418, 5.698, 6.588], [5.719, 9.681, 8.259], [4.025, 2.673, 18.113], [8.156, 8.665, 12.779], [4.353, 1.982, 8.267], [0.433, 1.247, 6.205], [5.031, 0.62, 6.157], [8.786, 10.09, 6.594], [8.83, 9.843, 11.904], [5.109, 8.556, 10.552], [3.889, 5.199, 12.178], [1.553, 7.498, 9.098], [9.752, 8.802, 6.332], [9.444, 0.815, 5.743], [1.853, 4.984, 5.766], [2.869, 1.597, 10.882], [10.464, 5.102, 10.386], [5.477, 5.334, 12.531], [10.459, 8.773, 14.296], [2.354, 2.333, 12.221], [5.706, 0.45, 15.795], [4.118, 2.622, 10.631], [0.121, 3.906, 9.336], [8.699, 10.322, 8.21], [9.712, 9.208, 10.621], [6.44, 5.204, 11.181], [7.249, 0.446, 16.247], [0.325, 6.57, 9.734], [1.701, 1.756, 9.776], [2.088, 3.343, 7.7], [1.018, 4.813, 11.566], [8.461, 9.598, 9.618], [5.082, 2.936, 9.41], [6.604, 2.879, 10.114], [5.379, 1.935, 15.11], [5.295, 6.881, 6.731], [10.342, 9.374, 18.271], [7.668, 0.673, 23.613], [7.34, 9.423, 21.799], [10.107, 5.808, 19.472], [7.406, 0.993, 18.243], [8.58, 7.251, 19.148], [10.109, 0.678, 23.562], [4.812, 9.43, 21.603], [3.396, 0.223, 19.323], [0.08, 5.522, 15.458], [0.978, 4.173, 22.088], [2.418, 4.172, 23.614], [4.859, 7.678, 23.561], [8.814, 5.923, 23.188], [7.197, 5.64, 17.079], [7.668, 4.173, 23.617], [2.091, 2.423, 21.8], [8.402, 4.147, 17.407], [4.563, 6.539, 19.374], [3.47, 3.436, 14.168], [0.509, 2.394, 16.268], [1.748, 0.046, 13.58], [2.418, 0.672, 23.614], [8.813, 0.75, 19.666], [6.808, 7.842, 15.253], [0.875, 0.582, 20.069], [7.34, 2.424, 21.801], [3.563, 5.922, 23.189], [3.564, 9.422, 23.188], [6.228, 4.175, 22.089], [9.135, 6.272, 14.209], [7.254, 7.566, 17.363], [9.048, 9.15, 19.72], [2.09, 9.423, 21.8], [5.299, 7.804, 17.815], [6.018, 7.763, 20.091], [9.996, 5.583, 17.462], [8.827, 4.151, 19.354], [0.009, 0.399, 15.555], [0.78, 4.159, 19.968], [1.635, 4.349, 16.28], [3.695, 8.438, 12.732], [10.334, 2.298, 19.49], [0.977, 0.673, 22.089], [8.814, 2.424, 23.19], [10.109, 4.178, 23.558], [10.063, 2.43, 21.604], [7.376, 9.422, 18.459], [7.669, 7.673, 23.614], [0.978, 7.673, 22.086], [8.814, 9.423, 23.189], [2.418, 7.672, 23.612], [10.062, 9.432, 21.602], [10.062, 5.932, 21.603], [5.1, 9.498, 19.244], [1.364, 7.091, 16.136], [6.123, 0.655, 19.84], [0.482, 8.945, 16.427], [2.09, 5.922, 21.8], [1.795, 9.386, 19.319], [6.228, 7.673, 22.088], [1.36, 2.042, 18.078], [6.227, 0.673, 22.088], [6.655, 2.908, 17.662], [7.341, 5.922, 21.802], [10.109, 7.678, 23.559], [0.664, 7.676, 19.98], [3.563, 2.422, 23.19], [4.813, 2.429, 21.606], [4.858, 4.177, 23.561], [4.859, 0.675, 23.56], [4.812, 5.932, 21.604], [2.374, 1.749, 14.082], [5.053, 8.044, 14.218], [2.334, 4.418, 12.778], [3.112, 1.181, 17.745], [2.854, 5.785, 16.278], [1.672, 5.569, 14.0], [5.856, 4.252, 13.715], [0.882, 2.627, 14.236], [3.324, 0.037, 11.022], [4.805, 4.296, 16.263], [4.927, 0.274, 17.261], [9.305, 2.17, 17.634], [7.351, 7.164, 11.77], [3.184, 5.955, 17.944], [9.087, 8.062, 16.327], [5.894, 6.827, 12.987], [2.36, 7.422, 13.764], [8.543, 7.887, 14.52], [3.926, 7.003, 15.102], [2.131, 9.686, 17.34], [3.397, 8.172, 19.642]]}, "structure_after_r2SCAN": {"cell_angstrom": [10.5, 10.5, 29.0], "elements": "O Si O Si O O O Si Si Si Si O O O O O O O Si O O O O O O O O Si Si O O O Si Si Si Si O O O O O Si O Si Si O O Si O O O Si Si Si O O Si O O O O O O O O O O Si Si O O Si O O O Hf Hf O O O O Hf Hf O O Hf O O O Hf Hf O Hf O O O O O O Hf Hf Hf O Hf Hf O O O O O O O O O Hf Hf Hf O O O O Hf Hf O O O Hf O O Hf O Hf Hf O Hf O O O O Hf O O O O Ti Ti Ti Ti Ti O O O O O O O Li O O O Li Ti O O O", "tags": "000111001000100001110011001000101100001100001110000111111100111110111110122111221122221221111121112222111211111111122221222222111121212122122222111111111111111111111", "positions_angstrom": [[5.39, 8.342, 6.017], [2.246, 3.444, 6.101], [2.34, 6.485, 8.085], [3.602, 8.942, 11.165], [8.848, 4.885, 10.83], [4.933, 9.927, 14.73], [1.194, 2.421, 5.383], [0.856, 8.887, 6.599], [7.412, 4.348, 10.233], [4.861, 2.137, 6.715], [2.404, 6.354, 6.456], [0.125, 1.775, 7.708], [7.652, 0.084, 10.752], [1.341, 10.381, 6.162], [5.27, 7.155, 8.333], [6.27, 3.005, 6.727], [5.158, 4.375, 8.576], [2.358, 1.607, 15.896], [0.002, 10.478, 13.992], [5.178, 4.845, 19.004], [3.773, 2.955, 5.808], [7.704, 4.504, 8.611], [9.441, 0.495, 12.87], [9.352, 3.906, 15.645], [3.962, 6.274, 6.087], [1.108, 8.76, 8.197], [2.502, 8.09, 10.281], [6.443, 4.4, 7.58], [5.823, 9.786, 6.631], [7.312, 9.922, 6.042], [7.53, 8.23, 9.489], [1.628, 7.661, 5.861], [5.014, 3.804, 17.801], [4.769, 3.544, 14.831], [0.986, 2.712, 8.688], [5.941, 8.342, 9.188], [6.418, 5.698, 6.588], [5.719, 9.681, 8.259], [3.822, 2.782, 18.11], [7.926, 8.812, 12.781], [4.353, 1.982, 8.267], [0.433, 1.247, 6.205], [5.031, 0.62, 6.157], [8.786, 10.09, 6.594], [8.658, 9.958, 11.915], [5.104, 8.561, 10.553], [3.798, 5.256, 12.169], [1.553, 7.498, 9.098], [9.752, 8.802, 6.332], [9.444, 0.815, 5.743], [1.853, 4.984, 5.766], [2.849, 1.62, 10.894], [10.424, 5.115, 10.365], [5.385, 5.377, 12.535], [10.222, 8.892, 14.287], [2.323, 2.353, 12.223], [5.487, 0.528, 15.786], [4.09, 2.648, 10.624], [0.121, 3.906, 9.336], [8.699, 10.322, 8.21], [9.622, 9.291, 10.7], [6.383, 5.23, 11.198], [7.034, 0.527, 16.226], [0.311, 6.584, 9.716], [1.694, 1.758, 9.774], [2.088, 3.343, 7.7], [0.95, 4.834, 11.558], [8.423, 9.636, 9.63], [5.07, 2.941, 9.416], [6.583, 2.902, 10.124], [5.168, 2.009, 15.095], [5.295, 6.881, 6.731], [10.102, 9.452, 18.253], [7.395, 0.772, 23.595], [7.066, 9.522, 21.782], [9.848, 5.913, 19.453], [7.149, 1.079, 18.234], [8.327, 7.346, 19.117], [9.835, 0.777, 23.544], [4.538, 9.528, 21.585], [3.15, 0.317, 19.302], [-0.131, 5.638, 15.431], [0.704, 4.272, 22.07], [2.144, 4.27, 23.597], [4.585, 7.776, 23.544], [8.54, 6.022, 23.17], [6.992, 5.725, 17.018], [7.394, 4.272, 23.599], [1.817, 2.522, 21.783], [8.194, 4.238, 17.364], [4.296, 6.622, 19.392], [3.286, 3.544, 14.189], [0.316, 2.52, 16.239], [1.544, 0.113, 13.575], [2.144, 0.771, 23.596], [8.568, 0.847, 19.624], [6.59, 7.947, 15.257], [0.617, 0.679, 20.041], [7.067, 2.523, 21.783], [3.289, 6.021, 23.172], [3.29, 9.52, 23.17], [5.954, 4.273, 22.072], [8.933, 6.39, 14.179], [7.012, 7.64, 17.361], [8.794, 9.255, 19.705], [1.816, 9.522, 21.782], [5.061, 7.862, 17.798], [5.759, 7.85, 20.07], [9.782, 5.685, 17.428], [8.578, 4.268, 19.311], [-0.188, 0.521, 15.544], [0.527, 4.26, 19.94], [1.427, 4.454, 16.234], [3.61, 8.481, 12.71], [10.11, 2.404, 19.467], [0.703, 0.772, 22.071], [8.54, 2.522, 23.172], [9.835, 4.277, 23.541], [9.789, 2.529, 21.586], [7.125, 9.51, 18.442], [7.395, 7.772, 23.596], [0.704, 7.772, 22.068], [8.54, 9.522, 23.171], [2.144, 7.77, 23.595], [9.788, 9.531, 21.585], [9.788, 6.031, 21.585], [4.851, 9.578, 19.222], [1.157, 7.197, 16.116], [5.872, 0.738, 19.82], [0.262, 9.055, 16.42], [1.817, 6.02, 21.782], [1.546, 9.483, 19.31], [5.954, 7.772, 22.071], [1.154, 2.144, 18.052], [5.953, 0.771, 22.07], [6.442, 3.003, 17.647], [7.067, 6.021, 21.784], [9.835, 7.777, 23.541], [0.405, 7.77, 19.96], [3.289, 2.521, 23.172], [4.539, 2.528, 21.588], [4.584, 4.276, 23.543], [4.585, 0.773, 23.543], [4.538, 6.03, 21.587], [2.203, 1.803, 14.073], [4.898, 8.109, 14.24], [2.233, 4.519, 12.812], [2.89, 1.298, 17.746], [2.64, 5.896, 16.274], [1.507, 5.691, 13.97], [5.716, 4.293, 13.728], [0.718, 2.699, 14.182], [3.326, 0.062, 11.005], [4.625, 4.388, 16.254], [4.712, 0.367, 17.249], [9.121, 2.294, 17.604], [7.118, 7.34, 11.776], [2.94, 6.007, 17.945], [8.866, 8.153, 16.308], [5.776, 6.869, 13.009], [2.223, 7.525, 13.728], [8.33, 7.994, 14.516], [3.738, 7.077, 15.086], [1.893, 9.794, 17.326], [3.14, 8.258, 19.605]]}, "run_times": ["melt and quench of 2 cells with the learned potential PET-MAD, 64 runs (165 atoms): 2,270 to 5,485 s each on 4 vCPUs (AMD EPYC, Intel Xeon).", "r²SCAN relaxation, 128 runs (165 atoms): 124 to 843 s each on 16 vCPUs (AMD EPYC, Intel Xeon).", "HSE06 single point, 4 runs (165 atoms): 485 to 1,230 s each on 16 vCPUs (AMD EPYC, Intel Xeon)."]}